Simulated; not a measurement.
{"formula": "KDyMgCl6", "space_group": "P-31c", "property": "refractive index and optical absorption", "method": {"name": "r²SCAN+rVV10 by independent particles, moved to HSE06's gap, without excitons, local fields, phonons or spin–orbit coupling", "program": "our DFT code", "known_error": "We have no test with 4f electrons held in the core, and in our tests on 54 other crystals with direct gaps over 1.2 eV, it missed the refractive index measured below the gap by 3% on average."}, "notes": ["The 4f electrons of Dy are held in the core, so every transition from or to them is missing, and the real crystal can absorb light below these onsets.", "The onsets rest on HSE06's gap, which is too narrow in such halides, and leave out excitons, which lower a real edge and so take back part of that error. In our tests on five, that gap lay from 1.5 eV under the measured edge of absorption to 0.3 above it.", "The remaining notes are on the crystal's structure and ground state.", "Dy is calculated as trivalent, with its 4f electrons held in the core, so their moment and levels are left out. Its PAW file is pslibrary's, regenerated with an added f projector that was set by agreement with VASP.", "The gap in r²SCAN+rVV10 is usually too narrow, but the 4f levels that are left out, above all Pr's and Tb's, can really lie inside a wide gap, and make the real one narrower still."], "structure": {"cell": {"a": 6.688, "c": 13.172}, "sites": [["K", "2b", 0, 0, 0], ["Dy", "2c", "1/3", "2/3", 0.25], ["Mg", "2d", "2/3", "1/3", 0.25], ["Cl", "12i", 0.0144, 0.3778, 0.6391]], "relaxed_in": "r²SCAN+rVV10", "starting_structure": "a calculated one from the Alexandria database"}, "values": {"refractive_index_at_long_wavelengths": 1.65, "electronic_permittivity": 2.73, "refractive_index_at_589_nm": 1.67, "refractive_index_at_589_nm_by_polarisation": {"across c": 1.68, "along c": 1.66}, "birefringence_at_long_wavelengths": 0.018, "birefringence_at_589_nm": 0.019, "abbe_number": 46, "onset_of_direct_absorption_at_1_per_μm_eV": 6.84, "onset_above_band_gap_eV": 0.08, "onset_of_direct_absorption_at_10_per_μm_eV": 6.94, "direct_absorption_at_589_nm_per_μm": 0, "efficiency_of_an_ideal_solar_cell_0.5_μm_thick_by_direct_absorption_percent": 0.0}, "ground_state": {"method": "r²SCAN+rVV10", "program": "our DFT code", "energy_above_hull_meV_per_atom": 22, "magnetic_order_without_4f_moments": "none"}, "notes_on_the_results": {"notes": ["Every transition is moved up by 0.90 eV, which makes the least direct gap 6.79 eV, as in HSE06. The band gap in HSE06 is 6.76 eV, and without phonons nothing is absorbed between the two.", "The transition across r²SCAN+rVV10's least direct gap, at Γ, is forbidden or nearly so: its Kane energy 2|p|²/m is under 0.01 eV. The first transition at that point whose mean Kane energy is 1 eV or more lies 0.26 eV higher.", "Up to 14 eV, the mean ε₂, smoothed by 0.1 eV, has peaks of 3.5 at 7.3 eV, 4.3 at 9.6 eV and 3.9 at 10.5 eV."]}, "run_times": {"this_property": ["Our DFT code, HSE06 single point with band energies (18 atoms, 12 k-points, bands at 5 k-points): 2.5 min on 16 vCPUs (Intel Xeon).", "Our DFT code, r²SCAN+rVV10 single point with independent-particle optics (18 atoms, 48 k-points, 180 bands, k·p interpolation between the k-points): 1.7 min on 4 vCPUs (Intel Xeon).", "Our DFT code, r²SCAN+rVV10 single point with independent-particle optics (18 atoms, 48 k-points, 1 k-point for the optics, 67 empty bands): 65 s on 4 vCPUs (Intel Xeon).", "Together these used 52 vCPU-minutes."]}}